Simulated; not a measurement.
{"formula": "IrCuSn2", "space_group": "P-3m1", "property": "Mössbauer parameters", "of": {"nucleus": "119Sn"}, "method": {"name": "r²SCAN", "program": "dft", "known_error": "In our tests its isomer shifts missed 27 measured ones by 0.12 mm/s on average, and its splittings were typically a quarter off, and too large for tin(II)."}, "notes": ["The parameters are for atoms at rest. Velocities are for the γ ray of 23.87 keV. The splitting has the sign of eQVzz, for the excited level's tabulated quadrupole moment Q of −132 mb (Stone, IAEA, INDC(NDS)-0833, 2021).", "The isomer shift is against CaSnO₃ or SnO₂, from the density at the nucleus by a straight line that is fitted to the measured shifts of 27 sites. How well it ranks similar crystals hasn't been tested.", "Spin–orbit coupling is left out, which can move the gradients at and beside Ir and Sn. In our tests it moved some heavy elements' by next to nothing, and Bi's in Bi₂Se₃ by over half."], "structure": {"cell": {"a": 4.113, "c": 5.24}, "sites": [["Ir", "1a", 0, 0, 0], ["Cu", "1b", 0, 0, 0.5], ["Sn", "2d", "1/3", "2/3", 0.2411]], "relaxed_in": "r²SCAN", "starting_structure": "a calculated one from the Open Quantum Materials Database"}, "values": {"sites": {"Sn": {"isomer_shift_mm_per_s": 1.84, "quadrupole_splitting_mm_per_s": -0.75, "Vzz_1e21_V_per_m2": 9.07, "asymmetry": 0, "Vzz_axis": "along c"}}}, "ground_state": {"method": "r²SCAN", "program": "dft", "energy_above_hull_meV_per_atom": 74, "magnetic_order": "none"}, "notes_on_the_results": {"notes": ["By Löwdin's projections, Sn's valence shell holds 1.52 s and 2.66 p electrons, of which the p orbital along the axis of Vzz holds 0.83 electrons, and the two across it 0.92 each on average. These counts move charge from anions to cations, so they compare only between sites with like neighbours, and to about 0.03 electron. In our tests an imbalance of under 0.2 electron followed the gradient poorly. In a few test crystals an s electron was worth about +3.6 mm/s of shift, and a p electron −0.4."]}, "run_times": {"this_property": ["r²SCAN single point with electric field gradients, 2 runs (4 atoms): 12 s (6,174 k-points) and 23 s (13,122 k-points) on 16 vCPUs (AMD EPYC).", "r²SCAN single point (4 atoms, 3,328 k-points): 29 s on 4 vCPUs (AMD EPYC).", "Together these used 11 vCPU-minutes."]}}